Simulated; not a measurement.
{"formula": "K2LiCeCl6", "space_group": "P2_1/c", "property": "relaxed structure and formation energy", "method": {"name": "r²SCAN+U (U = 1 eV on Ce)", "program": "dft", "known_error": "On oxides and halides of Ce and uranium in our tests, it missed measured formation enthalpies by 0.04 eV per atom on average."}, "notes": ["A learned potential took the relaxation's first steps, and DFT finished it. No distortion of lower symmetry was looked for, except any that an order of spins or orbitals brings, so the crystal may be unstable against one.", "The hull is built from a list of measured and predicted phases of these elements, in the same method. Most of those were relaxed by a learned potential and then loosely by DFT, which in a few left the potential's cell as it was.", "The energies of the metals with a U, and of O₂, F₂ and Cl₂, each have a shift that is fitted to measured formation enthalpies.", "A label such as Cl1 counts that element's sites, in the structure's order.", "The formation energy is relative to bcc K, bcc Li, Ce's fitted energy and Cl₂'s fitted energy.", "The electrons with a U may settle in several states, and this is the lowest that a search found in this cell. The moment on Ce is the spin alone, without the orbital moment, which opposes the spin and is usually larger.", "In our tests on UO₂, CeO₂ and CeF₃, the gap in r²SCAN+U was about 1 to 3 eV too narrow (against the measured gaps in Chen and Kaltsoyannis, J. Phys. Chem. C 126, 11426, 2022; Lukens et al., Chemical Science, 2023; and Itoh et al., Journal of Luminescence, 2009).", "r²SCAN+U can choose the wrong magnetic order, or give one to a crystal that really has none."], "caution": "Some of these results are doubtful; see the notes after them.", "structure": {"cell": {"a": 7.192, "b": 7.53, "c": 12.47, "beta": 124.57}, "sites": [["K", "4e", 0.227, 0.0692, 0.7483], ["Li", "2a", 0, 0, 0], ["Ce", "2d", 0.5, 0, 0.5], ["Cl", "4e", 0.1412, 0.2056, 0.4502], ["Cl", "4e", 0.249, 0.6961, 0.4524], ["Cl", "4e", 0.3348, 0.0248, 0.24]], "relaxed_in": "r²SCAN+U (U = 1 eV on Ce)", "before_relaxation": {"source": "a calculated one from the Alexandria database", "space_group": "P2_1/c", "cell": {"a": 7.29, "b": 7.571, "c": 12.637, "beta": 124.63}, "sites": [["K", "4e", 0.229, 0.0635, 0.748], ["Li", "2a", 0, 0, 0], ["Ce", "2d", 0.5, 0, 0.5], ["Cl", "4e", 0.1479, 0.207, 0.4518], ["Cl", "4e", 0.2483, 0.6997, 0.4536], ["Cl", "4e", 0.3339, 0.0243, 0.2424]]}}, "values": {"formation_energy_eV_per_atom": -2.389, "energy_above_hull_meV_per_atom": 39, "band_gap_eV": 2.16, "gap_is_direct": true, "least_direct_gap_eV": 2.16, "density_g_per_cm3": 2.62, "volume_Å3_per_atom": 27.81, "magnetic_order": "ferromagnetic", "kind_of_order_is_decided_in_this_method": false, "net_moment_μB_per_formula_unit": 1.0, "dimensions_of_bonding": 3, "is_polar": false, "nearest_neighbours_Å": {"Li–Cl": 2.57, "Ce–Cl": 2.75, "K–Cl": 3.15}, "neighbours": {"K": "8 Cl at 3.15 to 3.62 Å [1 more Cl at 4.19 Å]", "Li": "6 Cl (2 at 2.57, 2 at 2.64 and 2 at 2.65 Å) [LiCl₆ octahedron]", "Ce": "6 Cl (2 at 2.75 and 4 at 2.76 Å) [CeCl₆ octahedron]", "Cl1": "1 Li at 2.65 Å, 1 Ce at 2.76 Å and 3 K (1 at 3.16, 1 at 3.37 and 1 at 3.56 Å)", "Cl2": "1 Li at 2.64 Å, 1 Ce at 2.76 Å and 3 K (1 at 3.17, 1 at 3.37 and 1 at 3.62 Å)", "Cl3": "1 Li at 2.57 Å, 1 Ce at 2.75 Å and 2 K at 3.15 and 3.17 Å"}, "lowest_mixture_of_other_formulas": [{"formula": "K2CeCl5", "space_group": "Pnma", "share_of_atoms": 0.8, "formation_energy_eV_per_atom": -2.52, "structure_is_from": "the Materials Project"}, {"formula": "LiCl", "space_group": "Fm-3m", "share_of_atoms": 0.2, "formation_energy_eV_per_atom": -2.059, "structure_is_from": "the Materials Project"}], "energy_above_that_mixture_meV_per_atom": 39}, "notes_on_the_results": {"notes": ["Through its 6 Cl, Li shares corners with 6 Ce. Through its 6 Cl, Ce shares corners with 6 Li. That count leaves out K.", "Another structure of this formula, one from the Materials Project in space group Fm-3m, lies 40 meV per atom above the crystal.", "The magnetic order is undecided, since the lowest states are too close to rank with confidence. The spins lie 7.2 Å or more apart and hardly couple, so they would be paramagnetic at all but the lowest temperatures.", "Occupations of the f shells' natural orbitals, out of 1 for each spin, with U = 1 eV on Ce: Ce, majority 1.00, 0.03 × 3, 0.01 × 3 and minority 0.02 × 3, 0.01 × 3, 0.00.", "The band gap is direct, at the zone-boundary point k = (0, 0.5, 0.5). Both edges of the gap belong to the majority spin. The valence bands are as high at Γ, to within 0.01 eV. Here k is in the reciprocal axes of the conventional cell."]}, "run_times": {"relaxation_and_ground_state": ["The learned potential PET-MAD, first guess at the structure, which DFT may not use (20 atoms): 19 s on 4 vCPUs (AMD EPYC).", "r²SCAN+U single point, 13 runs (spin-polarised): from 22 s (20 atoms, 24 k-points, light settings) to 3.3 min (20 atoms, 72 k-points) on 16 vCPUs (Intel Xeon), summing to 12 min.", "r²SCAN+U single point, 3 runs (20 atoms, light settings): from 25 s (24 k-points) to 51 s (12 k-points, spin-polarised) on 4 vCPUs (Intel Xeon), summing to 2.0 min.", "r²SCAN+U search for the lowest filling of the orbitals, 2 runs (20 atoms, 4 k-points, spin-polarised, light settings): 48 to 63 s each on 4 vCPUs (Intel Xeon).", "r²SCAN+U relaxation (20 atoms, 24 k-points, spin-polarised, 4 steps): 1.9 min on 16 vCPUs (Intel Xeon).", "r²SCAN+U single point with band energies, 2 runs (20 atoms, 72 k-points, spin-polarised): 76 s (bands at 38 k-points) and 2.5 min (bands at 55 k-points) on 16 vCPUs (Intel Xeon).", "Together these used 5.1 vCPU-hours."]}}